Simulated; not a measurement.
{"layers_of": "H", "formula": "H", "series": "Only the coverage changes.", "face": "δ-Ni₂Si(100)", "about": "Part of a network of reactions for the thermal atomic layer deposition of Ni2Si on itself. The slab was cut from the crystal at rev-vdW-DF2's lattice (a = 5.016, b = 3.715, c = 7.040 Å), and is 6.9 Å thick, with its lowest 44% of atoms held and Ni outermost. In rev-vdW-DF2 it had the lowest surface energy, by only 1 to 3%, of 57 endings of 9 low-index faces that aren't polar, each in its smallest cell, at chemical potentials midway between those of the film's equilibria with its two neighbouring solids. In rev-vdW-DF2's tests of this slab with Cl, CO and an adatom, a finer k-mesh than the energies' moved an energy of adsorption by up to 0.007 eV (0.5%), a wider cell (where the site was the same) by 0.009 eV (0.7%), and more held layers by 0.07 eV (5.0%), where the percentages are of those energies' mean size. The film is taken to be this form of the crystal, though it may grow in another, or be amorphous.", "method": "Plane-wave PAW DFT in our DFT code. rev-vdW-DF2 made the structures and vibrations, from starts that learned potentials proposed, and r²SCAN+rVV10, optB88-vdW and RPBE are single points on those structures. optB88-vdW is close kin to rev-vdW-DF2, so their agreement shows little. RPBE has no dispersion, so it binds large fragments too weakly, to the slab and to each other. A star marks what is adsorbed. Energies are electronic, with no zero-point energy unless they say so. PET-MAD ran with D3 dispersion. The slab is Ni48Si24, with its lowest 32 atoms held, in a cell of 1.05 nm² by 22.5 Å, with a dipole correction. Its k-mesh is 2×2 shifted for structures and 3×3 for energies, which are extrapolated from a Gaussian smearing of 0.2 eV. Each energy had a search for lower electronic states. rev-vdW-DF2's also tested for a magnet, and the other methods have spin only where it found one. Each layer is the lowest that was found with every copy whole and touching the slab, and with no atom of the slab over about 1.8 Å from its site. It has to repeat with the cell, so an order that doesn't fit is missed. Copies may not come within bonding distance, of about 1.25 single bonds, except by metal, Si or B atoms, or as bare P. Nothing here tests a layer against breaking up, or against a compound of the film.", "known_errors": ["Against 9 binding energies of H, O and small molecules on Ru, Rh and Ir, derived from measurements, the mean absolute error was 0.33 eV (29% of the mean size) in rev-vdW-DF2, 0.49 (43%) in r²SCAN+rVV10, 0.33 (29%) in optB88-vdW and 0.29 (25%) in RPBE. In rev-vdW-DF2, all of them were too strong. RPBE's error is mostly that of NH₃ and two alkanes, which it binds too weakly or not at all. In rev-vdW-DF2, 7 differences between them of over 0.2 eV (0.61 on average) were 25% off, and 100% had the right sign. So rev-vdW-DF2 missed our pass mark (0.2 eV and 25%, with differences under 50% off and 85% right in sign). Trends between faces are barely tested. No measured case had a halogen, a precursor or a large ligand, or was on Mo or a compound.", "Against the 7 densest layers seen in vacuum on Ru and Rh, the mean absolute error was 0.10 of a layer (17% of the mean size) in rev-vdW-DF2, 0.14 (23%) in r²SCAN+rVV10, 0.10 (17%) in optB88-vdW and 0.08 (14%) in RPBE. Ours end where one more molecule binds by under 30 kT, partly at assumed temperatures, and Cl's and Br's were 56% and 31% too dense in rev-vdW-DF2, though slow sticking may limit the measured ones. Against 2 measured falls of binding with coverage on Ru, the mean absolute error was 0.18 eV (41% of the mean size) in rev-vdW-DF2, 0.15 (34%) in r²SCAN+rVV10, 0.18 (40%) in optB88-vdW and 0.07 (16%) in RPBE. So rev-vdW-DF2 met our pass mark (20% in the layers, and 0.2 eV and 50% in the falls). No measured case was of a large ligand, or on Mo or a compound.", "For 42 random fragments and faces, a search twice as long from another seed differed by 0.010 eV a copy on average over 216 counts (4% of their mean change with coverage), and 0.24 at worst, where no atom of the slab had moved by over 0.8 Å. Where one had, it was 0.037 eV a copy on average over 69 counts (11% of their mean change with coverage), and 0.23 at worst.", "In 54 random cases with no spin in the narrower cells, VASP's r²SCAN+rVV10 gave the changes in a copy's mean energy with coverage within 0.011 eV of this program's on average (2.4% of their mean size), and 0.05 eV at worst."], "search": "At each count the learned potential PET-MAD began 64 to 80 relaxations, of ordered and random arrangements and of changes to the lowest. Another learned potential also ranked the lowest, with short anneals. DFT relaxed up to 4 of each count, and a lower one may exist.", "reaction": "½ H2(g) → H*", "how_to_read": "A further copy's energy is the mean for those added since the row before. Structures have z from the clean slab's highest atom. Only the last listed copy vibrates, with everything else still, and it needn't be a typical one.", "clean_face_in_rev-vdW-DF2": {"sides_Å": [[10.24, 0.0], [-0.55, 10.22]], "repeats_of_its_smallest_cell": 4, "work_function_eV": 4.95, "highest_atoms_Å": "Ni 7.19 0.84 -2.36; Ni 4.50 3.40 -2.36; Ni 9.34 8.51 -2.36; Ni 1.80 5.95 -2.36; Ni 5.19 6.83 -1.86; Ni 2.49 9.38 -1.86; Ni 7.89 4.27 -1.86; Ni 0.35 1.72 -1.85; Ni 6.86 8.59 -1.33; Ni 4.71 0.92 -1.33; Ni 9.55 6.03 -1.33; Ni 2.01 3.48 -1.33; Si 8.38 10.20 -0.63; Si 6.24 2.53 -0.63; Si 0.85 7.64 -0.63; Si 3.54 5.09 -0.63; Si 4.67 8.98 -0.65; Si 2.52 1.31 -0.65; Si 7.36 6.42 -0.64; Si -0.17 3.87 -0.65; Ni 3.08 7.30 -0.69; Ni 0.39 9.86 -0.69; Ni 5.78 4.75 -0.69; Ni 8.47 2.20 -0.69; Ni 6.74 0.36 0.00; Ni 4.04 2.91 0.00; Ni 8.88 8.02 0.00; Ni 1.34 5.47 0.00"}, "layers": [{"copies": 1, "per_nm²": 1.0, "each_further_copy_eV": {"rev-vdW-DF2": -0.27, "r²SCAN+rVV10": -0.34, "optB88-vdW": -0.22, "RPBE": -0.18, "range": "0.16 eV, 63% of their mean size (0.12 eV without RPBE)", "signs": "agree"}, "in_rev-vdW-DF2": {"copies_by_their_bonds": {"H to 2 Ni": 1}, "bonds_to_the_slab_Å": {"H–Ni": "1.64 to 1.66"}, "mean_bader_charge_e": -0.22, "work_function_eV": 5.0, "largest_move_of_a_slab_atom_Å": 0.2, "the_last_copy's_wavenumbers_cm-1": "291 1045 1291", "structure_Å": "H 5.10 4.03 0.84"}}, {"copies": 4, "per_nm²": 3.8, "each_further_copy_eV": {"rev-vdW-DF2": -0.32, "r²SCAN+rVV10": -0.4, "optB88-vdW": -0.27, "RPBE": -0.22, "range": "0.18 eV, 60% of their mean size (0.13 eV without RPBE)", "signs": "agree"}, "mean_of_all_copies_eV": {"rev-vdW-DF2": -0.31, "r²SCAN+rVV10": -0.39, "optB88-vdW": -0.25, "RPBE": -0.21}, "in_rev-vdW-DF2": {"copies_by_their_bonds": {"H to 2 Ni": 4}, "bonds_to_the_slab_Å": {"H–Ni": "1.64 to 1.67"}, "to_the_nearest_other_copy_Å": "3.71", "mean_bader_charge_e": -0.21, "work_function_eV": 5.2, "largest_move_of_a_slab_atom_Å": 0.19, "the_last_copy's_wavenumbers_cm-1": "321 1038 1297", "structure_Å": "H 7.83 1.51 0.79; H 2.43 6.62 0.79; H 5.13 4.06 0.79; H -0.26 9.17 0.79"}}, {"copies": 8, "per_nm²": 7.6, "each_further_copy_eV": {"rev-vdW-DF2": -0.18, "r²SCAN+rVV10": -0.28, "optB88-vdW": -0.14, "RPBE": -0.05, "range": "0.23 eV, 142% of their mean size (0.14 eV without RPBE)", "signs": "agree"}, "mean_of_all_copies_eV": {"rev-vdW-DF2": -0.24, "r²SCAN+rVV10": -0.33, "optB88-vdW": -0.2, "RPBE": -0.13}, "in_rev-vdW-DF2": {"copies_by_their_bonds": {"H to 2 Ni": 4, "H to 1 Ni and 1 Si": 4}, "bonds_to_the_slab_Å": {"H–Ni": "1.62 to 1.68", "H–Si": "1.72"}, "to_the_nearest_other_copy_Å": "2.74", "mean_bader_charge_e": -0.32, "work_function_eV": 5.42, "largest_move_of_a_slab_atom_Å": 0.26, "the_last_copy_is_bonded": "H to 1 Ni and 1 Si", "the_last_copy's_wavenumbers_cm-1": "424 865 1413", "structure_Å": "H 5.00 3.93 0.86; H 2.31 6.48 0.86; H 7.70 1.37 0.86; H -0.39 9.04 0.86; H 3.12 1.94 0.86; H 0.42 4.49 0.86; H 5.26 9.60 0.86; H 7.96 7.05 0.86"}}, {"copies": 12, "per_nm²": 11.5, "each_further_copy_eV": {"rev-vdW-DF2": -0.14, "r²SCAN+rVV10": -0.23, "optB88-vdW": -0.11, "RPBE": -0.04, "range": "0.19 eV, 146% of their mean size (0.12 eV without RPBE)", "signs": "agree"}, "mean_of_all_copies_eV": {"rev-vdW-DF2": -0.21, "r²SCAN+rVV10": -0.3, "optB88-vdW": -0.17, "RPBE": -0.1}, "in_rev-vdW-DF2": {"copies_by_their_bonds": {"H to 1 Ni and 1 Si": 8, "H to 2 Ni": 4}, "bonds_to_the_slab_Å": {"H–Ni": "1.57 to 1.66", "H–Si": "1.71 to 1.78"}, "to_the_nearest_other_copy_Å": "2.17 to 2.25", "mean_bader_charge_e": -0.33, "work_function_eV": 5.33, "largest_move_of_a_slab_atom_Å": 0.32, "the_last_copy_is_bonded": "H to 1 Ni and 1 Si", "the_last_copy's_wavenumbers_cm-1": "393 1050 1567", "structure_Å": "H 5.35 9.69 0.94; H 5.02 3.94 0.88; H 1.72 0.46 0.69; H 8.04 7.14 0.94; H 0.50 4.58 0.95; H 2.32 6.50 0.88; H 7.71 1.39 0.88; H -0.37 9.06 0.88; H 3.86 8.13 0.69; H 3.20 2.03 0.94; H 9.25 3.02 0.69; H 6.56 5.57 0.69"}}, {"copies": 14, "per_nm²": 13.4, "each_further_copy_eV": {"rev-vdW-DF2": 0.06, "r²SCAN+rVV10": -0.02, "optB88-vdW": 0.14, "RPBE": 0.22, "range": "0.24 eV, 218% of their mean size (0.16 eV without RPBE)", "signs": "too near zero to tell"}, "mean_of_all_copies_eV": {"rev-vdW-DF2": -0.17, "r²SCAN+rVV10": -0.26, "optB88-vdW": -0.13, "RPBE": -0.05}, "in_rev-vdW-DF2": {"copies_by_their_bonds": {"H to 1 Ni and 1 Si": 8, "H to 2 Ni": 4, "H to 3 Ni": 2}, "bonds_to_the_slab_Å": {"H–Ni": "1.57 to 1.81", "H–Si": "1.71 to 1.80"}, "to_the_nearest_other_copy_Å": "2.20 to 2.42", "mean_bader_charge_e": -0.3, "work_function_eV": 5.32, "largest_move_of_a_slab_atom_Å": 0.38, "the_last_copy_is_bonded": "H to 1 Ni and 1 Si", "the_last_copy's_wavenumbers_cm-1": "408 1024 1561", "structure_Å": "H 7.29 9.04 0.26; H 5.11 9.88 0.91; H 5.00 3.92 0.89; H -0.39 9.03 0.90; H 1.63 0.52 0.71; H 0.27 4.78 0.91; H 6.47 5.63 0.71; H 3.40 1.80 0.91; H 3.93 8.04 0.71; H 2.44 3.93 0.26; H -1.99 6.91 0.91; H 2.29 6.49 0.90; H 7.69 1.38 0.89; H 9.32 2.93 0.71"}}, {"copies": 16, "per_nm²": 15.3, "each_further_copy_eV": {"rev-vdW-DF2": 0.31, "r²SCAN+rVV10": 0.26, "optB88-vdW": 0.38, "RPBE": 0.47, "range": "0.21 eV, 59% of their mean size (0.12 eV without RPBE)", "signs": "agree"}, "mean_of_all_copies_eV": {"rev-vdW-DF2": -0.11, "r²SCAN+rVV10": -0.19, "optB88-vdW": -0.06, "RPBE": 0.01}, "in_rev-vdW-DF2": {"copies_by_their_bonds": {"H to 1 Ni and 1 Si": 10, "H to 2 Ni": 4, "H to 3 Ni": 2}, "bonds_to_the_slab_Å": {"H–Ni": "1.57 to 1.82", "H–Si": "1.71 to 1.85"}, "to_the_nearest_other_copy_Å": "2.20 to 2.42", "mean_bader_charge_e": -0.3, "work_function_eV": 5.3, "largest_move_of_a_slab_atom_Å": 0.5, "the_last_copy_is_bonded": "H to 1 Ni and 1 Si", "the_last_copy's_wavenumbers_cm-1": "601 680 1008", "structure_Å": "H 5.64 9.50 0.95; H 2.26 6.53 0.92; H 1.67 0.56 0.74; H 5.10 1.34 0.28; H 6.51 5.67 0.74; H 5.05 3.89 0.92; H 7.83 7.42 0.95; H -0.29 6.45 0.28; H 2.99 2.31 0.95; H 9.89 9.00 0.92; H 7.65 1.42 0.92; H 0.79 4.39 0.95; H 9.36 2.97 0.74; H 1.95 8.81 -0.27; H 3.96 8.08 0.74; H 7.34 3.70 -0.27"}}, {"copies": 25, "per_nm²": 23.9, "mean_of_all_copies_eV": {"rev-vdW-DF2": 0.12, "r²SCAN+rVV10": 0.05, "optB88-vdW": 0.16, "RPBE": 0.25}, "in_rev-vdW-DF2": {"copies_by_their_bonds": {"H to 2 Ni": 9, "H to 1 Ni and 1 Si": 8, "H to 2 Ni and 1 Si": 4, "H to 3 Ni": 2, "H to 4 Ni": 1, "H to 1 Ni": 1}, "bonds_to_the_slab_Å": {"H–Ni": "1.48 to 1.78", "H–Si": "1.62 to 1.90"}, "to_the_nearest_other_copy_Å": "1.70 to 2.40", "copies_under_a_slab_atom": 4, "mean_bader_charge_e": -0.27, "work_function_eV": 5.1, "largest_move_of_a_slab_atom_Å": 1.47, "the_last_copy_is_bonded": "H to 3 Ni", "the_last_copy's_wavenumbers_cm-1": "616 890 1317", "structure_Å": "H 8.70 5.00 -0.54; H 6.77 5.56 0.67; H 5.08 3.97 0.92; H 9.03 3.28 0.73; H 7.44 1.51 0.92; H 5.14 1.23 0.49; H 4.85 6.08 -0.28; H 9.38 1.32 1.05; H 7.88 7.43 1.01; H 0.46 4.50 0.97; H 5.65 7.70 -0.53; H 3.38 2.33 -1.70; H 5.83 10.20 1.53; H -0.38 6.99 0.33; H 1.18 6.40 -0.82; H 2.77 4.40 1.14; H 6.82 9.41 0.39; H 3.23 2.28 1.38; H 3.01 0.25 -0.57; H 3.80 8.21 0.71; H 1.45 0.86 1.45; H 2.28 6.37 0.97; H 9.34 9.34 1.23; H 1.60 8.21 0.67; H 5.88 10.01 -1.62"}}], "denser_layers": "The search stopped at our limit of 24 copies a nm². The last rows may lie past any real saturation.", "lower_structures": ["In rev-vdW-DF2, with 16 in the cell, a start in which two copies came within bonding distance ended 0.94 eV a cell lower, so that layer is at best metastable.", "In rev-vdW-DF2, with 25 in the cell, a start in which two copies came within bonding distance ended 1.35 eV a cell lower, so that layer is at best metastable."], "whether_the_methods_agree_on_further_copies": {"margin_eV": 0.05, "on_each_member's_sign": {"agree": 4, "disagree": 0, "too_close_to_tell": 2}, "on_each_pair's_order": {"agree": 13, "disagree": 0, "too_close_to_tell": 2}}, "doubts": ["Some of these results are doubtful; see the notes after them."], "notes_on_the_results": {"doubts": ["The layer of 18 has no energy. In DFT two copies joined.", "The layer of 20 has no energy. In DFT two copies joined.", "The layer of 24 has no energy. In DFT two copies joined.", "With 25 in the cell, atoms of the slab move by up to 1.5 Å, which the listed structures don't show. So those energies include a lifting of atoms or a rebuilding of the face, which wasn't searched for itself. They can lie several eV a cell above the lowest, so no further copy's energy is listed between such a row and the next."]}, "run_times": ["a search for a fragment's layers with the learned potential PET-MAD (97 atoms): 1,831 s on 16 vCPUs (AMD EPYC).", "anneals by molecular dynamics, and relaxations with a learned potential, and not DFT, 10 runs (73 to 97 atoms): 81 to 147 s each on one shared H100.", "relaxations with a learned potential, and not DFT, 10 runs (73 to 97 atoms): 1 to 5 s each on one shared H100.", "rev-vdW-DF2 relaxation of a slab in our DFT code, 51 runs (72 to 97 atoms): 23 to 361 s each on 16 vCPUs (AMD EPYC, Intel Xeon).", "rev-vdW-DF2 single point on a slab in our DFT code, with a search for lower electronic states, 9 runs (72 to 97 atoms): 21 to 348 s each on 16 vCPUs (AMD EPYC).", "r²SCAN+rVV10 single point on a slab in our DFT code, with a search for lower electronic states, 8 runs (72 to 97 atoms): 89 to 242 s each on 16 vCPUs (AMD EPYC).", "optB88-vdW single point on a slab in our DFT code, with a search for lower electronic states, 8 runs (72 to 97 atoms): 32 to 67 s each on 16 vCPUs (AMD EPYC).", "RPBE single point on a slab in our DFT code, with a search for lower electronic states, 8 runs (72 to 97 atoms): 26 to 62 s each on 16 vCPUs (AMD EPYC).", "rev-vdW-DF2 force constants of an adsorbate by finite differences in our DFT code, 7 runs (73 to 97 atoms): 70 to 115 s each on 16 vCPUs (AMD EPYC)."]}